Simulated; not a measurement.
{"formula": "K6Pb2O5", "space_group": "P-1", "property": "band gap under pressure", "method": {"name": "r²SCAN, from cells of slightly less and more volume with the shape and atoms relaxed, at 0 K", "program": "dft", "known_error": "In our tests of r²SCAN on nine mostly stiff crystals without moments, the gap's dE/d ln V was on average 1.0 eV from the measured one and its dE/dP 7 meV per GPa, though a soft crystal's error per GPa can be many times that."}, "notes": ["The slopes leave out spin–orbit coupling, which can change them.", "The remaining notes are on the crystal's structure and ground state.", "The gap in r²SCAN is typically 20 to 30% too narrow, by our tests."], "values": {"gap_slope_with_pressure_meV_per_GPa": 73.1, "gap_slope_with_log_volume_eV": -1.83, "least_direct_gap_slope_with_log_volume_eV": -1.91, "hydrostatic_bulk_modulus_GPa": 25.1}, "structure": {"cell": {"a": 6.408, "b": 7.6, "c": 12.455, "alpha": 78.82, "beta": 84.11, "gamma": 87.73}, "sites": [["K", "2i", 0.0678, 0.3928, 0.1349], ["K", "2i", 0.0906, 0.8672, 0.1246], ["K", "2i", 0.185, 0.0507, 0.3771], ["K", "2i", 0.1958, 0.5122, 0.378], ["K", "2i", 0.2771, 0.7005, 0.6254], ["K", "2i", 0.4198, 0.407, 0.8835], ["Pb", "2i", 0.2569, 0.2103, 0.6363], ["Pb", "2i", 0.4116, 0.8704, 0.8543], ["O", "2i", 0.0147, 0.242, 0.5265], ["O", "2i", 0.1173, 0.3827, 0.743], ["O", "2i", 0.1467, 0.9483, 0.7446], ["O", "2i", 0.245, 0.6735, 0.9777], ["O", "2i", 0.4212, 0.3067, 0.2422]], "relaxed_in": "r²SCAN", "starting_structure": "a calculated one from the Materials Project"}, "ground_state": {"method": "r²SCAN", "program": "dft", "energy_above_hull_meV_per_atom": 0, "band_gap_eV": 2.53, "band_gap_with_spin_orbit_eV": 2.53, "magnetic_order": "none"}, "notes_on_the_results": {"notes": ["With 2% less and more volume (steps of 0.02 in ln V), and the shape and atoms relaxed, the pressure changes by +0.53 and −0.48 GPa, which is a bulk modulus of 25.1 GPa. Each 1% of volume changes a by 0.43%, b by 0.33% and c by 0.23%, and the angles too.", "The r²SCAN gap changes by +37 meV when squeezed and by −36 meV when stretched, so dE/d ln V is −1.83 eV and dE/dP is 73.1 meV per GPa.", "The least direct gap changes by +39 meV when squeezed and by −37 meV when stretched, so its dE/d ln V is −1.91 eV and its dE/dP is 76.3 meV per GPa."]}, "run_times": {"this_property": ["r²SCAN relaxation in a fixed cell, 9 runs (26 atoms, 80 k-points): from 37 s (3 steps) to 58 s (5 steps) on 16 vCPUs (AMD EPYC), summing to 7.2 min.", "r²SCAN single point with band energies, 3 runs (26 atoms, 18 k-points, bands at 50 k-points): 15 to 22 s each on 16 vCPUs (AMD EPYC), summing to 55 s.", "Together these used 2.2 vCPU-hours."]}}